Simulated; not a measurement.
{"material": "amorphous SiO₂/largely crystalline HfO₂ with an oxide layer of 50% In and 50% Nb", "family": "dipole layers between amorphous silica and largely crystalline hafnia", "design": {"dopant": "Nb", "codopant": "In", "share": 50}, "added_cations_1e14_per_cm2": {"In": 3.63, "Nb": 3.63}, "method": "Learned potentials made this structure. NEP89 quenched the two films, and PET-MAD relaxed them, and then, with every mass set to 25 u, melted the middle of the stack at 5000 K, held it at 3200 K for 4.5 ps, cooled it to 1400 K in 9 ps and then to 100 K, and relaxed it. r²SCAN at 500 eV (PAW, Γ point, dipole correction) then relaxed it for up to 12 steps, towards 0.12 eV/Å. Atoms tagged 0 stayed where the potentials put them, and those tagged 2 moved as one body. The undoped stacks' and crystalline oxides' values were calculated beforehand in the DFT code, with the same PAW files. A threshold shift is the vacuum step of a blank, which is the same stack with a layer of HfO₂, less this stack's.", "check_against_measurements": "This method missed its check: for six elements, differences between mean shifts were 0.32 V off, where 0.25 was allowed and predicting no change gives 0.44. That supports a large change's direction, and not its size. The other quantities are unchecked. No measured shift was compared for In. No measured shift was compared for Nb.", "limits": "There is no silicon channel, gate metal or fixed charge, and the layer was put at the interface by hand. The potentials have no explicit long-range electrostatics. PET-MAD's energies favour large dipoles more than r²SCAN's do, so it probably exaggerates differences between layers. The slab's free faces can set its gap. The melt's height is fixed by an assumed volume for each oxide, which the added thickness mostly repeats.", "note": "This is one small glass. Its step scatters from glass to glass by 0.6 to 1.2 V, depending on the layer, so only the mean of many is a prediction. A state's shares are as the DFT code divides it among the atoms, and another division would give other shares.", "zero_of_the_shifts": "The blank only adds HfO₂ to HfO₂, which should shift nothing, yet its vacuum step lies 0.26 ± 0.05 V from that of the stack with no layer, for an unknown cause. So the zero of these shifts is unsure by about that much, and those from the blank were mostly more negative than the measured ones. This layer's mean shift is negative from the blank and positive from the stack with no layer, so the calculation doesn't show which way it moves a threshold.", "threshold_shift_of_all_cells_V": {"mean": -0.036, "standard_error": 0.068, "cells": 126, "mean_from_the_stack_with_no_layer": 0.229}, "r2SCAN": {"vacuum_step_hafnia_less_silica_eV": -1.311, "slab_gap_eV": 2.94, "highest_filled_state_shares": {"O": 0.95, "Si": 0.0, "Hf": 0.05, "In": 0.0, "Nb": 0.0}, "lowest_empty_state_shares": {"O": 0.44, "Si": 0.02, "Hf": 0.05, "In": 0.33, "Nb": 0.16}, "threshold_shift_V": -0.182, "largest_force_left_eV_per_angstrom": 0.078, "dopants": {"In": {"effective_coordination_number": 4.35, "oxygen_bond_angstrom": 2.086, "share_of_its_oxygens_on_Si": 0.37, "share_of_its_oxygens_on_Hf": 0.63}, "Nb": {"effective_coordination_number": 4.6, "oxygen_bond_angstrom": 1.908, "share_of_its_oxygens_on_Si": 0.16, "share_of_its_oxygens_on_Hf": 0.74}}, "Si_O_Si_bridges": 43, "oxygens_on_one_Si": 11, "O_O_bonds": 0}, "HSE06_on_that_structure": {"vacuum_step_hafnia_less_silica_eV": -1.401, "slab_gap_eV": 4.021}, "structure_from_the_learned_potentials": {"cell_angstrom": [10.5, 10.5, 29.0], "elements": "O Si Si O O Si Si O O Si O O Si O O O O O Si O O O O O O O O O Si O O Si O O O Si Si O O O Si O O O Si O O Si O O Si Si Si O Si O O O O Si O O Si Si Si O Si Si O O O O Hf Hf O Hf Hf O O O Hf Hf O O O O O O O O O O Hf O O O Hf Hf Hf O O O O O O Hf O Hf O O O O O O O O O Hf Hf Hf O O O Hf O O O Hf O O Hf Hf Hf O O Hf O O Hf O O Hf O Hf O In O O O O O Nb O In O In O O O O In O O Nb O Nb O Nb", "tags": "100010111110100100110000101010101110111100001000010111000110101000100110121112112212122212122221121221112221121211222221211111121211212222111122111111111111111111111111", "positions_angstrom": [[10.208, 0.127, 9.709], [2.773, 7.508, 5.98], [5.548, 6.995, 6.784], [3.584, 1.217, 7.725], [2.184, 1.788, 9.98], [3.217, 6.475, 8.491], [0.087, 4.746, 10.419], [1.218, 5.902, 13.974], [4.647, 0.954, 10.039], [5.888, 0.36, 10.861], [9.994, 3.247, 10.683], [2.497, 7.604, 7.58], [4.362, 1.877, 13.008], [8.548, 8.969, 5.822], [0.393, 4.509, 6.559], [10.385, 8.033, 12.937], [6.854, 7.806, 7.296], [10.115, 5.268, 8.922], [3.278, 0.774, 9.246], [2.879, 9.733, 9.527], [9.142, 8.653, 8.393], [6.147, 5.694, 6.023], [2.276, 0.732, 5.593], [8.913, 0.657, 7.36], [1.677, 4.368, 10.616], [10.33, 0.14, 5.215], [0.426, 0.169, 12.801], [8.212, 4.478, 7.266], [1.014, 9.22, 13.055], [4.796, 1.503, 5.443], [8.215, 4.779, 10.561], [2.027, 4.667, 6.513], [3.036, 7.049, 10.018], [8.213, 2.032, 11.673], [6.498, 3.008, 10.186], [0.05, 9.358, 8.813], [5.492, 4.04, 9.492], [5.45, 9.514, 11.685], [5.809, 1.46, 12.204], [2.28, 8.832, 11.967], [6.69, 4.342, 6.723], [7.545, 0.778, 5.099], [4.416, 7.71, 5.828], [2.776, 3.269, 6.103], [8.18, 3.129, 10.395], [5.593, 3.934, 7.866], [2.401, 5.958, 5.545], [9.656, 5.201, 7.374], [9.346, 6.672, 6.764], [6.756, 4.524, 12.644], [8.824, 0.057, 5.828], [2.754, 3.18, 10.667], [10.426, 6.398, 13.142], [0.783, 8.267, 9.781], [1.202, 10.078, 5.92], [2.55, 5.073, 8.001], [4.798, 6.534, 8.145], [10.357, 5.781, 11.662], [3.972, 3.671, 9.78], [6.364, 1.635, 5.856], [5.765, 5.45, 10.276], [6.475, 1.238, 7.438], [6.977, 5.502, 11.362], [3.366, 1.736, 6.21], [7.773, 1.135, 8.422], [0.888, 9.844, 7.511], [2.28, 8.46, 10.33], [8.456, 7.984, 7.088], [6.737, 3.186, 5.611], [7.142, 0.31, 9.787], [8.521, 2.436, 8.966], [1.851, 8.677, 5.327], [4.815, 3.368, 19.761], [4.72, 2.177, 23.475], [7.271, 7.006, 11.825], [8.208, 5.214, 19.653], [1.408, 8.987, 19.557], [2.969, 1.028, 23.899], [7.102, 4.227, 15.224], [3.077, 2.344, 19.37], [2.967, 10.094, 22.372], [6.472, 10.092, 22.37], [6.0, 1.918, 19.167], [4.72, 3.43, 21.893], [6.074, 8.692, 14.402], [6.472, 8.72, 23.84], [9.97, 8.719, 23.851], [8.231, 8.682, 21.888], [1.622, 9.107, 14.55], [2.968, 6.281, 23.9], [5.636, 9.68, 17.628], [4.72, 0.705, 22.084], [9.967, 4.839, 22.376], [8.219, 5.957, 22.08], [6.471, 1.028, 23.898], [3.03, 9.887, 20.31], [9.869, 0.606, 18.066], [4.719, 7.427, 23.472], [6.583, 1.079, 17.51], [1.212, 8.681, 21.888], [8.222, 3.432, 21.891], [9.763, 4.241, 16.153], [9.149, 2.903, 13.879], [0.634, 9.512, 17.621], [1.219, 0.708, 22.083], [2.966, 4.84, 22.378], [4.718, 5.954, 22.085], [1.274, 3.501, 19.766], [6.368, 4.73, 20.262], [6.471, 3.469, 23.846], [6.354, 9.743, 20.251], [8.222, 0.708, 22.08], [10.054, 4.628, 20.192], [4.9, 6.1, 15.767], [1.218, 3.43, 21.896], [2.965, 8.72, 23.84], [6.47, 6.279, 23.899], [8.222, 2.175, 23.474], [6.47, 4.841, 22.375], [5.118, 3.998, 15.877], [4.721, 8.68, 21.888], [8.11, 10.183, 18.056], [1.753, 4.331, 17.953], [4.353, 9.057, 13.366], [0.377, 1.934, 19.07], [1.789, 7.116, 19.378], [3.064, 4.797, 20.211], [8.221, 7.427, 23.471], [4.997, 2.155, 16.681], [9.965, 3.467, 23.85], [7.186, 2.72, 13.351], [3.028, 5.935, 18.405], [1.216, 7.428, 23.473], [7.683, 4.958, 17.733], [9.966, 6.276, 23.901], [9.97, 10.089, 22.374], [9.969, 1.024, 23.901], [1.217, 5.956, 22.085], [4.683, 9.074, 19.406], [3.955, 8.954, 15.579], [10.071, 9.874, 20.037], [5.524, 7.968, 16.424], [2.969, 3.47, 23.851], [1.219, 2.174, 23.478], [2.382, 6.802, 16.54], [2.904, 2.639, 17.291], [8.421, 7.036, 19.267], [3.694, 7.114, 13.594], [4.754, 7.288, 18.403], [3.775, 0.48, 13.52], [8.396, 2.133, 17.542], [8.293, 5.373, 16.064], [3.283, 2.758, 12.159], [10.211, 1.269, 11.311], [3.023, 9.238, 18.041], [7.544, 7.486, 13.734], [5.119, 2.856, 14.072], [7.485, 7.188, 15.97], [10.301, 1.06, 16.091], [7.396, 1.564, 15.235], [8.171, 8.937, 19.733], [2.431, 0.922, 16.303], [4.501, 4.376, 17.916], [2.881, 6.07, 14.922], [3.169, 4.199, 15.359], [9.109, 2.375, 15.67], [9.12, 6.155, 14.128], [2.24, 9.643, 16.366]]}, "structure_after_r2SCAN": {"cell_angstrom": [10.5, 10.5, 29.0], "elements": "O Si Si O O Si Si O O Si O O Si O O O O O Si O O O O O O O O O Si O O Si O O O Si Si O O O Si O O O Si O O Si O O Si Si Si O Si O O O O Si O O Si Si Si O Si Si O O O O Hf Hf O Hf Hf O O O Hf Hf O O O O O O O O O O Hf O O O Hf Hf Hf O O O O O O Hf O Hf O O O O O O O O O Hf Hf Hf O O O Hf O O O Hf O O Hf Hf Hf O O Hf O O Hf O O Hf O Hf O In O O O O O Nb O In O In O O O O In O O Nb O Nb O Nb", "tags": "100010111110100100110000101010101110111100001000010111000110101000100110121112112212122212122221121221112221121211222221211111121211212222111122111111111111111111111111", "positions_angstrom": [[10.243, 0.103, 9.749], [2.773, 7.508, 5.98], [5.548, 6.995, 6.784], [3.584, 1.217, 7.725], [2.241, 1.739, 10.03], [3.217, 6.475, 8.491], [0.175, 4.739, 10.369], [1.506, 6.113, 13.756], [4.705, 0.932, 10.0], [5.982, 0.361, 10.771], [10.038, 3.267, 10.652], [2.497, 7.604, 7.58], [4.488, 1.812, 12.958], [8.548, 8.969, 5.822], [0.393, 4.509, 6.559], [10.371, 8.104, 12.918], [6.854, 7.806, 7.296], [10.115, 5.268, 8.922], [3.318, 0.745, 9.239], [2.93, 9.701, 9.491], [9.142, 8.653, 8.393], [6.147, 5.694, 6.023], [2.276, 0.732, 5.593], [8.913, 0.657, 7.36], [1.741, 4.311, 10.63], [10.33, 0.14, 5.215], [0.501, 0.19, 12.807], [8.212, 4.478, 7.266], [1.111, 9.243, 13.006], [4.796, 1.503, 5.443], [8.237, 4.766, 10.592], [2.027, 4.667, 6.513], [3.038, 7.02, 10.017], [8.275, 1.98, 11.593], [6.538, 2.983, 10.152], [0.05, 9.358, 8.813], [5.524, 4.033, 9.494], [5.66, 9.456, 11.495], [5.926, 1.403, 12.138], [2.261, 8.799, 11.89], [6.69, 4.342, 6.723], [7.545, 0.778, 5.099], [4.416, 7.71, 5.828], [2.776, 3.269, 6.103], [8.222, 3.129, 10.363], [5.593, 3.934, 7.866], [2.401, 5.958, 5.545], [9.656, 5.201, 7.374], [9.346, 6.672, 6.764], [6.795, 4.434, 12.651], [8.824, 0.057, 5.828], [2.834, 3.141, 10.684], [10.638, 6.438, 13.001], [0.8, 8.238, 9.722], [1.202, 10.078, 5.92], [2.55, 5.073, 8.001], [4.798, 6.534, 8.145], [10.504, 5.88, 11.514], [4.008, 3.632, 9.752], [6.364, 1.635, 5.856], [5.786, 5.419, 10.316], [6.475, 1.238, 7.438], [7.002, 5.473, 11.409], [3.366, 1.736, 6.21], [7.773, 1.135, 8.422], [0.888, 9.844, 7.511], [2.287, 8.44, 10.28], [8.456, 7.984, 7.088], [6.737, 3.186, 5.611], [7.227, 0.279, 9.729], [8.548, 2.444, 8.929], [1.851, 8.677, 5.327], [5.469, 3.572, 19.51], [5.336, 2.36, 23.228], [7.291, 6.967, 11.878], [8.862, 5.413, 19.475], [1.967, 9.095, 19.364], [3.585, 1.212, 23.652], [7.341, 4.212, 15.214], [3.738, 2.48, 19.362], [3.583, 10.278, 22.125], [7.089, 10.276, 22.123], [6.645, 2.125, 18.944], [5.336, 3.613, 21.646], [6.497, 8.885, 14.221], [7.088, 8.903, 23.593], [10.586, 8.902, 23.604], [8.847, 8.865, 21.642], [1.791, 9.014, 14.454], [3.584, 6.464, 23.654], [6.096, 9.838, 17.39], [5.336, 0.888, 21.838], [10.584, 5.022, 22.129], [8.836, 6.141, 21.834], [7.087, 1.211, 23.651], [3.6, 10.047, 20.069], [10.413, 0.733, 17.839], [5.336, 7.611, 23.225], [7.082, 1.191, 17.279], [1.828, 8.865, 21.642], [8.838, 3.615, 21.645], [10.126, 4.284, 15.804], [9.324, 2.849, 13.666], [1.071, 9.549, 17.439], [1.835, 0.892, 21.836], [3.582, 5.024, 22.132], [5.334, 6.138, 21.839], [1.932, 3.67, 19.542], [7.0, 4.943, 20.035], [7.087, 3.653, 23.6], [6.936, 9.899, 19.989], [8.838, 0.892, 21.833], [10.686, 4.718, 19.935], [5.19, 6.252, 15.646], [1.835, 3.613, 21.649], [3.582, 8.904, 23.593], [7.086, 6.463, 23.652], [8.838, 2.358, 23.227], [7.086, 5.025, 22.128], [5.33, 4.101, 15.741], [5.337, 8.863, 21.642], [8.635, 10.308, 17.788], [2.443, 4.381, 17.702], [4.736, 9.046, 13.216], [1.27, 2.043, 18.529], [2.381, 7.243, 19.183], [3.615, 4.977, 19.97], [8.837, 7.611, 23.224], [5.288, 2.265, 16.645], [10.582, 3.65, 23.603], [7.317, 2.648, 13.314], [3.581, 6.07, 18.117], [1.832, 7.612, 23.226], [8.348, 5.183, 17.58], [10.583, 6.459, 23.654], [10.586, 10.273, 22.127], [10.586, 1.208, 23.654], [1.833, 6.139, 21.838], [5.236, 9.208, 19.205], [4.322, 8.922, 15.36], [10.642, 10.126, 19.82], [5.965, 8.072, 16.221], [3.586, 3.653, 23.604], [1.835, 2.358, 23.231], [2.705, 6.985, 16.374], [3.266, 2.302, 17.35], [9.236, 7.22, 19.127], [4.07, 7.158, 13.313], [5.299, 7.441, 18.2], [3.89, 0.38, 13.343], [8.96, 2.256, 17.375], [8.624, 5.424, 15.808], [3.415, 2.742, 12.159], [10.319, 1.318, 11.301], [3.502, 9.338, 17.842], [8.051, 7.742, 13.549], [5.286, 2.692, 14.069], [7.864, 7.267, 15.73], [10.732, 1.122, 15.83], [7.708, 1.578, 15.218], [8.756, 9.101, 19.486], [2.832, 0.847, 16.002], [5.13, 4.608, 17.749], [3.186, 6.267, 14.707], [3.494, 4.453, 14.979], [9.522, 2.439, 15.475], [9.349, 6.07, 13.931], [2.621, 9.571, 16.165]]}, "run_times": ["melt and quench of 2 cells with the learned potential PET-MAD, 64 runs (168 atoms): 4,223 to 6,777 s each on 4 vCPUs (AMD EPYC).", "r²SCAN relaxation, 127 runs (168 atoms): 143 to 1,041 s each on 16 vCPUs (AMD EPYC, Intel Xeon).", "HSE06 single point, 4 runs (168 atoms): 606 to 761 s each on 16 vCPUs (AMD EPYC, Intel Xeon)."]}